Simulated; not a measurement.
{"property": "core-level binding energies and their shifts (XPS)", "molecule": "GeI4", "molecule_name": "germanium tetraiodide", "structure_from": "One conformer of a single free molecule, which r²SCAN+rVV10 in our DFT code relaxed from the learned potential OrbMol's. Some such vapours are largely dimers, and some of these compounds may never have been made.", "series": ["Core levels of compounds of Ge, as free molecules, changing the ligands", "Core levels of the compounds MI4, as free molecules, changing the central atom M"], "definition": "A binding energy is the energy that takes one electron out of that atom's core shell, with the other electrons relaxed and the nuclei held, as in the main line of an X-ray photoelectron spectrum (XPS). It counts from the vacuum level. A shift is this line less the other, so that a positive one is a higher binding energy. Its initial-state part is the change in the depth of the shell's Kohn–Sham level without a hole, and its final-state part is the rest, which is negative where the hole is better screened. Satellites, multiplets and vibrations are left out.", "method": "Plane-wave PAW DFT in VASP 6.6.1, in r²SCAN, HSE06, RPBE and PBEsol, all on that one structure, with a cutoff of 450 eV, real-space projectors, Gaussian smearing of 0.05 eV and a cube 15 Å wide, with the Coulomb kernel cut off. The PAW files are Ge_d and I. Each energy is the difference of two self-consistent total energies, with and without the hole (ΔSCF). The hole is spherical and has no spin, and the rest of the core is frozen. The runs have no spin. The electron leaves the molecule. With a hole the bands' fillings are held, with few or no empty bands, so VASP's warnings of too few bands and of their order are expected. The energy is minimised until a step gains under 3 meV, or for at most 40 steps (twice, if those still gain over 30), in PBEsol from the ground state's orbitals, and then in each other functional from the last one's. That aims at the state which grows out of the ground state, though where the hole pulls an empty level down, electrons can drift into it. Ge's 3d shell is in the valence, so a hole in its 3p shell stands in for one in 3d. Charges are Bader's, from critic2, and count the hole's own. They're only a rough guide to a shift, since a hole makes its atom's basin swell, and the border between two atoms of one element moves easily.", "scale": "The calculation gives only differences, so each functional is made to match one measured line of each element, which no shift depends on: Ge 3d5/2 at 36.85 eV in GeH4 gas (our estimate from the unresolved doublet's 36.9 eV in Perry and Jolly, 1973, on a later calibration); I 3d5/2 at 627.56 eV in HI gas (as given by Beach, 1985).", "known_errors": "Our lab check was on free molecules. r²SCAN missed 90 measured shifts between two gases or two atoms of one by 0.14 eV on average, or 7% of their mean size (HSE06 by 0.16 eV, RPBE by 0.21 eV and PBEsol by 0.17 eV), and by 0.8 at most, and had the right sign in 86 of the 86 of 0.2 eV or more. That met our own marks. On the molecules by which we chose the PAW files, r²SCAN's shifts differed on average from those of all-electron PySCF, whose whole core relaxes, by 0.04 eV for Ge (1%; 5 molecules; 0.10 eV in the final-state part alone) and 0.05 eV for I (1%; 3 molecules; 0.32 eV in the final-state part alone). A line also depends on its structure: bonds 0.02 Å shorter moved one molecule's Hf 4f by 0.22 eV.", "second_code": "PySCF repeated the shifts on the same structures, also with a spherical hole that has no spin, but always in the line's own shell, and with the whole core relaxed. Its r²SCAN has all electrons, scalar relativity (X2C), and Dyall's triple-zeta basis, with its core functions on the hole's atom. That missed 84 of our check's measured shifts by 0.14 eV on average, or 7%, where VASP's r²SCAN missed them by 0.13.", "lines": [{"line": "Ge 3d5/2", "atom": "Ge1", "which_is": "Ge bonded to 4 I", "atoms_like_it_with_itself": 1, "bond_lengths_ang": {"I": [2.51, 2.51, 2.51, 2.51]}, "binding_energy_eV": {"r²SCAN": 38.03, "HSE06": 38.14, "RPBE": 37.84, "PBEsol": 37.94}, "shifts": [{"from": "free GeH4's Ge bonded to 4 H", "eV": {"r²SCAN": 1.18, "HSE06": 1.29, "RPBE": 0.99, "PBEsol": 1.09}, "initial-state_part_in_r²SCAN_eV": 2.63, "final-state_part_in_r²SCAN_eV": -1.45}], "that_shift_in_PySCF": {"eV": {"r²SCAN": 1.16}}, "in_r²SCAN": {"bader_charge_without_and_with_the_hole_e": [0.94, 0.62]}}, {"line": "I 3d5/2", "atom": "I2", "which_is": "I bonded to Ge", "atoms_like_it_with_itself": 4, "bond_lengths_ang": {"Ge": [2.51]}, "binding_energy_eV": {"r²SCAN": 626.42, "HSE06": 626.44, "RPBE": 626.33, "PBEsol": 626.42}, "shifts": [{"from": "free HI's I bonded to H", "eV": {"r²SCAN": -1.14, "HSE06": -1.12, "RPBE": -1.23, "PBEsol": -1.14}, "initial-state_part_in_r²SCAN_eV": 0.22, "final-state_part_in_r²SCAN_eV": -1.36}], "that_shift_in_PySCF": {"eV": {"r²SCAN": -1.04}}, "in_r²SCAN": {"bader_charge_without_and_with_the_hole_e": [-0.24, 0.27]}}], "agreement_of_the_functionals": {"shifts_whose_sign_they_agree_on": 2, "shifts_whose_sign_they_disagree_on": 0, "their_mean_span": "0.20 eV, or 18% of the shifts' mean size"}, "structure": {"about": "In Å. The atoms with lines are numbered.", "atoms": ["Ge1 0.00 0.00 0.00", "I2 2.41 -0.32 0.63", "I -0.19 1.90 -1.64", "I -1.34 0.53 2.06", "I -0.88 -2.10 -1.05"]}, "run_times": ["a molecule's ground state and core hole in PySCF, in r²SCAN, 2 runs (5 atoms): 128 to 161 s each on 16 vCPUs (Intel Xeon)."]}